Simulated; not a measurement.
{"formula": "Hg2SiTe4", "space_group": "I-4", "property": "phonon spectrum", "method": {"name": "harmonic phonons by finite displacements in r²SCAN+rVV10", "program": "The DFT code for the forces and phonopy 4.13 for the interpolation, with our own scripts for the force constants and sums", "known_error": "In our tests of r²SCAN on insulators without moments, the highest optical frequency at Γ, without any longitudinal shift, was typically 1.3% from the measured one (91 crystals) and the entropy at 298 K 1.2% (62), with nine in ten within about 6 and 4%, but one soft polar mode was 30% too low."}, "notes": ["The force constants are from frozen waves at 4 distinct wavevectors, on a superlattice that is at least 12 Å across.", "The LO–TO splitting is from Born charges and ε∞ found by perturbation theory with r²SCAN.", "The optical frequencies at Γ are without the shift of the longitudinal modes.", "The sums over the modes are given whether or not the crystal survives to each temperature, and leave out anharmonicity and thermal expansion.", "An instability between the calculated wavevectors could be missed, as could a weak one to a uniform strain.", "The Debye temperature is that of a Debye spectrum with the same mean frequency, and can lie far from the usual one, which rests on the sound waves.", "The dispersion's lines are in the reciprocal axes of the conventional cell, and run from Γ up to the wave that doubles the primitive cell. A point with * is interpolated, which is least sure for the lowest branches, and can make a real mode imaginary. At ζ = 0 the longitudinal modes have their shift for that direction.", "Wavevectors q are in the reciprocal axes of the conventional cell.", "The values leave out spin–orbit coupling.", "The remaining notes are on the crystal's structure and ground state.", "Without spin–orbit coupling, a narrow gap in r²SCAN+rVV10 of a compound of Sb, Te, Hg or Tl can be too wide as well as too narrow.", "With spin–orbit coupling a gap in r²SCAN+rVV10 is usually too narrow, so it needn't be nearer the real one than the gap without."], "structure": {"cell": {"a": 6.092, "c": 12.089}, "sites": [["Hg", "2a", 0, 0, 0], ["Hg", "2c", 0, 0.5, 0.25], ["Si", "2b", 0, 0, 0.5], ["Te", "8g", 0.1933, 0.2588, 0.6315]], "relaxed_in": "r²SCAN+rVV10", "starting_structure": "a calculated one, made by putting other elements into a structure from the Materials Project or the Crystallography Open Database and relaxing it with the learned potential PET-OMat"}, "values": {"has_imaginary_modes": false, "highest_frequency_cm-1": 373, "optical_frequencies_at_gamma_cm-1": [32, 32, 45, 51, 71, 71, 102, 109, 109, 125, 127, 129, 129, 131, 146, 326, 326, 366], "highest_longitudinal_frequency_at_gamma_cm-1": 373, "frequencies_at_zone_boundary_cm-1": {"q = (1/2, 1/2, 0)": [24, 28, 28, 30, 36, 37, 63, 71, 81, 106, 109, 112, 116, 125, 126, 128, 131, 151, 327, 343, 372], "q = (0, 0, 1)": [26, 26, 32, 32, 36, 43, 67, 72, 72, 106, 111, 111, 121, 126, 126, 126, 129, 145, 334, 334, 372], "q = (1/2, 0, 1/2)": [26, 31, 33, 42, 45, 48, 63, 76, 79, 100, 102, 106, 117, 120, 131, 135, 138, 146, 331, 337, 357]}, "dispersion_cm-1": {"(ζ, 0, 0)": {"ζ = 0": [0, 0, 0, 32, 32, 45, 51, 71, 74, 102, 109, 117, 125, 127, 129, 131, 132, 146, 326, 335, 366], "ζ = 1/4*": [18, 23, 32, 35, 37, 44, 55, 73, 74, 102, 104, 111, 121, 125, 131, 134, 136, 146, 328, 336, 361], "ζ = 1/2*": [25, 31, 33, 41, 46, 49, 63, 76, 77, 100, 102, 106, 118, 120, 131, 135, 138, 146, 331, 337, 357], "ζ = 3/4*": [28, 32, 34, 38, 39, 44, 63, 75, 78, 103, 106, 112, 116, 120, 129, 132, 134, 145, 334, 336, 365], "ζ = 1": [26, 26, 32, 32, 36, 43, 67, 72, 72, 106, 111, 111, 121, 126, 126, 126, 129, 145, 334, 334, 372]}, "(ζ, ζ, 0)": {"ζ = 0": [0, 0, 0, 32, 32, 45, 51, 71, 74, 102, 109, 117, 125, 127, 129, 131, 132, 146, 326, 335, 366], "ζ = 1/8*": [14, 16, 26, 33, 34, 44, 53, 72, 73, 102, 107, 113, 122, 125, 128, 134, 136, 146, 327, 335, 363], "ζ = 1/4*": [24, 28, 31, 34, 42, 43, 59, 73, 73, 101, 105, 111, 119, 122, 129, 135, 138, 147, 329, 337, 362], "ζ = 3/8*": [25, 29, 33, 33, 37, 40, 62, 72, 79, 104, 107, 111, 118, 119, 129, 131, 134, 150, 328, 341, 368], "ζ = 1/2": [24, 28, 28, 30, 36, 37, 63, 71, 81, 106, 109, 112, 116, 125, 126, 128, 131, 151, 327, 343, 372]}, "(0, 0, ζ)": {"ζ = 0": [0, 0, 0, 32, 32, 46, 61, 71, 71, 102, 109, 109, 125, 128, 129, 129, 135, 146, 326, 326, 373], "ζ = 1/4*": [10, 10, 18, 32, 32, 45, 61, 71, 71, 103, 109, 109, 125, 127, 129, 129, 134, 146, 327, 327, 373], "ζ = 1/2*": [19, 19, 31, 32, 32, 44, 61, 72, 72, 105, 110, 110, 125, 125, 128, 128, 132, 146, 330, 330, 373], "ζ = 3/4*": [24, 24, 32, 32, 36, 43, 65, 72, 72, 106, 110, 110, 122, 126, 127, 127, 130, 146, 333, 333, 372], "ζ = 1": [26, 26, 32, 32, 36, 43, 67, 72, 72, 106, 111, 111, 121, 126, 126, 126, 129, 145, 334, 334, 372]}}, "density_of_states": {"bin_width_cm-1": 20, "percent_of_modes": [1, 21, 8, 11, 2, 20, 18, 5, 0, 0, 0, 0, 0, 0, 0, 0, 9, 1, 4]}, "mean_frequency_cm-1": 121, "mean_frequency_by_element_cm-1": {"Hg": 59, "Si": 314, "Te": 104}, "debye_temperature_of_the_mean_frequency_K": 233, "widest_gap_cm-1": 175, "branch_groups": [{"branches": 9, "range_cm-1": [0, 86], "kinetic_energy_percent": {"Hg": 49, "Te": 48}}, {"branches": 8, "range_cm-1": [100, 138], "kinetic_energy_percent": {"Te": 80, "Hg": 19}}, {"branches": 1, "range_cm-1": [145, 151], "kinetic_energy_percent": {"Te": 97}}, {"branches": 2, "range_cm-1": [326, 343], "kinetic_energy_percent": {"Si": 89, "Te": 11}}, {"branches": 1, "range_cm-1": [357, 373], "kinetic_energy_percent": {"Si": 90}}], "zero_point_energy_meV_per_atom": 22.6, "vibrational_free_energy_meV_per_atom": {"50 K": 20, "100 K": 12, "200 K": -20, "298 K": -63, "600 K": -237, "1000 K": -528}, "vibrational_entropy_J_per_K_mol_atoms": {"50 K": 10.9, "100 K": 22.3, "200 K": 37.0, "298 K": 46.3, "600 K": 63.3, "1000 K": 76.0}, "isochoric_heat_capacity_J_per_K_mol_atoms": {"50 K": 13.3, "100 K": 19.2, "200 K": 22.8, "298 K": 23.9, "600 K": 24.7, "1000 K": 24.8}, "isochoric_specific_heat_at_298_K_J_per_g_K": 0.178, "mean_on_site_force_constant_N_per_m": {"Hg": 59, "Si": 176, "Te": 104}, "rms_displacement_along_one_axis_at_298_K_Å": {"Hg": 0.16, "Si": 0.112, "Te": 0.122}, "rms_displacement_along_one_axis_at_0_K_Å": {"Hg": 0.045, "Si": 0.052, "Te": 0.041}, "rms_displacement_by_axis_at_298_K_Å": {"Hg": {"c": 0.172, "perpendicular to c": 0.154}, "Si": {"c": 0.114, "perpendicular to c": 0.111}, "Te": {"c": 0.124, "perpendicular to c": 0.121}}}, "ground_state": {"method": "r²SCAN+rVV10", "program": "dft", "energy_above_hull_meV_per_atom": 0, "magnetic_order": "none"}, "notes_on_the_results": {"notes": ["The zone's boundary is listed only where a wave doubles the cell. The softest mode there has 66% of its kinetic energy on Hg and 34% on Te. Hg moves furthest."]}, "run_times": {"this_property": ["r²SCAN+rVV10 single point (7 atoms, 256 k-points): 41 s on 4 vCPUs (Intel Xeon).", "r²SCAN+rVV10 single point, 50 runs: from 8 s (7 atoms, 256 k-points) to 75 s (14 atoms, 128 k-points) on 16 vCPUs, summing to 26 min.", "r²SCAN DFPT permittivity and Born charges with their ground state (7 atoms, 5×5×5 k-mesh, 7×7×7 k-mesh for the density and further k-points of its own for the field's response): 9.6 min on 4 vCPUs (Intel Xeon).", "phonopy, phonon spectrum and thermal properties from given force constants (7 atoms): 2 s on 4 vCPUs (Intel Xeon).", "phonopy, phonon density of states from given force constants (7 atoms): 2 s on 4 vCPUs (Intel Xeon).", "phonopy, phonon dispersion from given force constants (7 atoms): 1 s on 4 vCPUs (Intel Xeon).", "Together these used 7.6 vCPU-hours."]}}